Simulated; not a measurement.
{"formula": "CaSe", "space_group": "Fm-3m", "property": "the optical frequencies, with the atoms that move in each", "method": {"name": "lattice dynamics at Γ, starting from the crystal as relaxed in vdW-DF-cx", "program": "VASP 6.6.1", "run_in": "vdW-DF-cx", "as_run": ["VASP calculated the vibrations at Γ from displacements in vdW-DF-cx, for the relaxed crystal."], "in_general": "The harmonic frequencies at the zone centre of the primitive cell are calculated in the ground state's own method and magnetic order, for a metal or an insulator. They leave out the longitudinal shift, anharmonicity and the rest of the zone, so they can't show that a crystal is stable. Against 15 or more crystals' measurements, r²SCAN's and HSE06's highest frequency was typically 2 or 3% off, more if soft. Our DFT code gives the force constants, or VASP the forces on displaced atoms, from which our own scripts take them. The scripts impose the crystal's symmetry and the acoustic sum rule, and find the modes."}, "notes": ["VASP calculated the vibrations at Γ from displacements in vdW-DF-cx, for the relaxed crystal."], "values": {"lowest_optical_vibration_at_Γ_in_cm⁻¹": 184, "highest_vibration_at_Γ_without_the_longitudinal_shift_in_cm⁻¹": 184}, "structure": {"cell": {"a": 5.885}, "sites": [["Ca", "4a", 0, 0, 0], ["Se", "4b", 0.5, 0.5, 0.5]], "relaxed_in": "vdW-DF-cx", "starting_structure": "a measured one from the Crystallography Open Database"}, "notes_on_the_results": {"notes": ["Optical vibrations at Γ in cm⁻¹: 184 (×3). Its kinetic energy is 66% Ca and 34% Se. In a polar crystal these are the transverse frequencies.", "Each element's frequency in cm⁻¹, if one of its atoms moved in every primitive cell, all in step, with the other atoms held, as a root mean square over sites and directions: Ca 150 and Se 107. The root mean square of all the frequencies at Γ, with the three acoustic ones as zero, is 130 cm⁻¹."]}, "run_times": {"this_calculation": ["VASP, vdW-DF-cx forces in one displaced cell for Γ phonons, 2 runs (2 atoms, 7×7×7 k-mesh): 26 to 27 s each on 16 vCPUs."]}}